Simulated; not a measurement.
{"formula": "Sc4MgCu", "space_group": "P4/mmm", "property": "magnetic moments under pressure", "method": {"name": "r²SCAN, from cells of slightly less and more volume with the shape and atoms relaxed, at 0 K", "program": "dft", "known_error": "In our tests of r²SCAN on three strongly magnetic metals, the net moment's fall with pressure was within 12% of the measured one in two of them, but three times too small in YFe₂, and in 29 crystals whose d ln m/d ln V was 1 or more, another meta-GGA found no magnetic order in half, and typically differed by a factor of two in the rest."}, "notes": ["The remaining notes are on the crystal's structure and ground state.", "r²SCAN can give a metal moments that are too large, or that the real one lacks, and can choose the wrong order."], "caution": "The crystal's structure or ground state is in some doubt; see the notes after the results.", "structure": {"cell": {"a": 3.281, "c": 12.186}, "sites": [["Sc", "2g", 0, 0, 0.3685], ["Sc", "2h", 0.5, 0.5, 0.1824], ["Mg", "1a", 0, 0, 0], ["Cu", "1d", 0.5, 0.5, 0.5]], "relaxed_in": "r²SCAN", "starting_structure": "a calculated one from the Alexandria database"}, "values": {"log_moment_slope_with_log_volume": -0.2, "hydrostatic_bulk_modulus_GPa": 59.5}, "ground_state": {"method": "r²SCAN", "program": "dft", "energy_above_hull_meV_per_atom": 37, "magnetic_order": "ferromagnetic", "kind_of_order_is_decided_in_this_method": false}, "notes_on_the_results": {"notes": ["With 2% less and more volume (steps of 0.02 in ln V), and the shape and atoms relaxed, in the same magnetic order, the pressure changes by +1.23 and −1.15 GPa, which is a bulk modulus of 59.5 GPa. Each 1% of volume changes a by 0.28% and c by 0.44%.", "The integral of the spin density's size, which is 0.44 μB per atom, changes by +0.40% when squeezed and by −0.39% when stretched, so d ln m/d ln V is −0.20. The net moment changes by +0.016 and −0.016 μB per formula unit.", "The remaining notes are on the crystal's structure and ground state.", "The magnetic order is undecided, since the lowest states are too close to rank with confidence."]}, "run_times": {"this_property": ["r²SCAN relaxation in a fixed cell, 5 runs (6 atoms, 676 k-points, spin-polarised): from 12 s (1 step) to 20 s (3 steps) on 16 vCPUs (AMD EPYC), summing to 83 s."]}}